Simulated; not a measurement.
{"formula": "Bi3ScSe6", "space_group": "P2_1/m", "property": "electric field gradients and quadrupole couplings", "method": {"name": "r²SCAN+rVV10", "program": "dft", "known_error": "In our tests on 74 crystals, 83 quadrupole couplings of various elements lay typically 10% from the measured ones, and within 25% four times in five, though small ones can be far off."}, "notes": ["The gradients are for atoms at rest. Vzz is the tensor's principal value of largest size. A coupling is the size of eQVzz/h, for the isotope's tabulated quadrupole moment Q (Stone, IAEA, INDC(NDS)-0833, 2021, and for Bi arXiv:2503.19488). A site's number counts its element's sites in the structure's order. The gradients are calculated with harder PAW data than usual, which can change the gradients at elements other than Bi by about a tenth.", "Spin–orbit coupling is left out, which can move the gradients at and beside Bi. In our tests it moved some heavy elements' by next to nothing, and Bi's in Bi₂Se₃ by over half.", "The remaining notes are on the crystal's structure and ground state.", "The ground state's band edges weren't searched for again with spin–orbit coupling, so its gap with that may be too wide. The ground state's two gaps alone don't show whether spin–orbit coupling has inverted the bands.", "Without spin–orbit coupling, the gap in r²SCAN+rVV10 of a compound of Pb, Bi or Po can be far wider than the real one, as it is in PbTe and Bi₂Te₃.", "With spin–orbit coupling a gap in r²SCAN+rVV10 is usually too narrow, unless the bands are inverted, so it needn't be nearer the real one than the gap without."], "caution": "Some of these results are doubtful; see the notes after them.", "structure": {"cell": {"a": 11.998, "b": 4.002, "c": 11.853, "beta": 106.01}, "sites": [["Bi", "2e", 0.018, 0.25, 0.3062], ["Bi", "2e", 0.4102, 0.25, 0.8518], ["Bi", "2e", 0.6626, 0.25, 0.5791], ["Sc", "2e", 0.8193, 0.25, 0.9659], ["Se", "2e", 0.0402, 0.25, 0.9043], ["Se", "2e", 0.2102, 0.25, 0.2216], ["Se", "2e", 0.3768, 0.25, 0.0726], ["Se", "2e", 0.4082, 0.25, 0.5886], ["Se", "2e", 0.7534, 0.25, 0.1869], ["Se", "2e", 0.8786, 0.25, 0.5279]], "relaxed_in": "r²SCAN+rVV10", "starting_structure": "a calculated one from the Alexandria database"}, "values": {"sites": {"Bi1": {"Vzz_1e21_V_per_m2": -22.7, "asymmetry": 0.38, "Vzz_axis": "at 15° to its shortest bond (to Se)", "isotope": "209Bi", "quadrupole_coupling_size_MHz": 232, "highest_NQR_line_MHz": 38.2}, "Bi2": {"Vzz_1e21_V_per_m2": -14.5, "asymmetry": 0.49, "Vzz_axis": "at 28° to its shortest bond (to Se)", "isotope": "209Bi", "quadrupole_coupling_size_MHz": 148, "highest_NQR_line_MHz": 24.2}, "Bi3": {"Vzz_1e21_V_per_m2": -8.43, "asymmetry": 0.66, "Vzz_axis": "at 65° to its shortest bond (to Se)", "isotope": "209Bi", "quadrupole_coupling_size_MHz": 86.0, "highest_NQR_line_MHz": 13.8}, "Sc": {"Vzz_1e21_V_per_m2": -0.57, "asymmetry": 0.91, "isotope": "45Sc", "quadrupole_coupling_size_MHz": 3.02, "highest_NQR_line_MHz": 0.588}, "Se1": {"Vzz_1e21_V_per_m2": 5.97, "asymmetry": 0.92}, "Se2": {"Vzz_1e21_V_per_m2": 13.8, "asymmetry": 0.44}, "Se3": {"Vzz_1e21_V_per_m2": 16.0, "asymmetry": 0.41}, "Se4": {"Vzz_1e21_V_per_m2": -16.7, "asymmetry": 0.25}, "Se5": {"Vzz_1e21_V_per_m2": -21.4, "asymmetry": 0.13}, "Se6": {"Vzz_1e21_V_per_m2": 3.16, "asymmetry": 0.29}}}, "ground_state": {"method": "r²SCAN+rVV10", "program": "dft", "energy_above_hull_meV_per_atom": 85, "magnetic_order": "none"}, "notes_on_the_results": {"notes": ["By Löwdin's projections, Bi1's p orbital along the axis of Vzz holds 0.82 electrons, and the two across it 0.76 each on average; Bi2's p orbital along the axis of Vzz holds 0.82 electrons, and the two across it 0.78 each on average; Bi3's p orbital along the axis of Vzz holds 0.79 electrons, and the two across it 0.76 each on average. These counts move charge from anions to cations, so they compare only between sites with like neighbours, and to about 0.03 electron. In our tests an imbalance of under 0.2 electron followed the gradient poorly.", "Where the asymmetry is near 1, Vzz's sign and axis say little."]}, "run_times": {"this_property": ["r²SCAN+rVV10 single point with electric field gradients (20 atoms, 80 k-points, 800 eV cutoff): 86 s on 16 vCPUs (AMD EPYC).", "r²SCAN+rVV10 single point (20 atoms, 80 k-points): 33 s on 16 vCPUs (AMD EPYC).", "Together these used 32 vCPU-minutes."]}}